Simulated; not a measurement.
{"formula": "Sn2Sb2Se5", "space_group": "P-3m1", "property": "band gap", "method": {"name": "HSE06, without phonons or spin–orbit coupling, but for the values that name the coupling", "program": "dft"}, "notes": ["The change that spin–orbit coupling makes to the gap is from HSE06 made self-consistent with it.", "In our tests on 16 gaps under 4 eV, HSE06 with the coupling was 0.2 eV narrower than measured on average, and it can be 1 eV narrower in an ionic crystal.", "The remaining notes are on the crystal's structure and ground state.", "The ground state's two gaps alone don't show whether spin–orbit coupling has inverted the bands."], "caution": "Some of these results are doubtful; see the notes after them.", "values": {"band_gap_eV": 0.38, "gap_type": "direct", "valence_top_at": "Γ", "conduction_bottom_at": "Γ", "least_direct_gap_eV": 0.38, "band_gap_with_spin_orbit_eV": 0.31, "least_direct_gap_with_spin_orbit_eV": 0.31}, "structure": {"cell": {"a": 4.113, "c": 16.597}, "sites": [["Sn", "2d", "1/3", "2/3", 0.1087], ["Sb", "2c", 0, 0, 0.3274], ["Se", "1a", 0, 0, 0], ["Se", "2d", "1/3", "2/3", 0.4166], ["Se", "2d", "1/3", "2/3", 0.7857]], "relaxed_in": "r²SCAN+rVV10", "starting_structure": "a calculated one, made by putting other elements into a structure from the Materials Project or the Crystallography Open Database and relaxing it with the learned potential PET-OMat"}, "ground_state": {"method": "r²SCAN+rVV10", "program": "dft", "energy_above_hull_meV_per_atom": 30, "band_gap_eV": 0.25, "band_gap_with_spin_orbit_eV": 0.16, "magnetic_order": "none"}, "notes_on_the_results": {"notes": ["In so narrow a gap the coupling may have inverted the bands, which this calculation doesn't check."], "on_the_method": {"known_error": "In our tests on 27 semiconductors to which it gave under 1 eV, HSE06 missed the measured gap by 0.2 eV on average."}}, "run_times": {"this_property": ["HSE06 single point with band energies, 9 runs (9 atoms): from 11 s (36 k-points, bands at 3 k-points) to 64 s (72 k-points, bands at 4 k-points) on 16 vCPUs, summing to 5.7 min.", "HSE06+SOC single point with band energies, 3 runs (9 atoms, 72 k-points): from 3.7 min (bands at 1 k-point) to 5.9 min (bands at 4 k-points) on 32 vCPUs (Intel Xeon), summing to 15 min.", "Together these used 9.5 vCPU-hours."]}}